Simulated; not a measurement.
{"formula": "V2MnPd8", "space_group": "C2/m", "property": "Bader charges", "method": {"name": "r²SCAN, with Bader's analysis of the density", "program": "our DFT code", "known_error": "In our tests on over 100 crystals, our DFT code's and VASP's mean charges of an element differed by 0.01 e in the median, and by about 0.3 e at most, in perchlorates, where our DFT code's match a calculation with all the electrons."}, "notes": ["Sites are numbered by element in the order of the structure's list, and are given only where an element's atoms differ by 0.05 e or more.", "A Bader charge is not an oxidation state: in a salt it's usually smaller, and in an alloy it also counts how the atoms share the space.", "Our own script averages the atoms' charges, and gives any maximum of the density on a bond between two like atoms of a non-metal or metalloid to those atoms.", "Electrons between the atoms, as in an electride, count as an atom's unless the density has a maximum there.", "The remaining notes are on the crystal's structure and ground state.", "r²SCAN can give a metal moments that are too large, or that the real one lacks, and can choose the wrong order."], "values": {"mean_charges_e": {"V": 1.22, "Mn": 0.95, "Pd": -0.42}, "charges_of_unlike_sites_e": {"Pd1": -0.46, "Pd2": -0.41, "Pd3": -0.5, "Pd4": -0.33}, "mean_basin_volumes_Å3": {"V": 10.1, "Mn": 11.0, "Pd": 16.3}}, "structure": {"cell": {"a": 13.871, "b": 3.944, "c": 6.159, "beta": 106.25}, "sites": [["V", "4i", 0.2758, 0, 0.3538], ["Mn", "2a", 0, 0, 0], ["Pd", "4i", 0.098, 0, 0.4579], ["Pd", "4i", 0.1809, 0, 0.9172], ["Pd", "4i", 0.3564, 0, 0.8014], ["Pd", "4i", 0.4545, 0, 0.2702]], "relaxed_in": "r²SCAN", "starting_structure": "a calculated one from the Alexandria database"}, "ground_state": {"method": "r²SCAN", "program": "our DFT code", "energy_above_hull_meV_per_atom": 28, "magnetic_order": "ferrimagnetic"}, "run_times": {"this_property": ["Our DFT code, r²SCAN single point with Bader charges (11 atoms, 600 k-points, spin-polarised): 1.9 min on 16 vCPUs (Intel Xeon)."]}}